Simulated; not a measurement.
{"film": "amorphous InGaZnO₄", "defect": "an oxygen vacancy", "method": "Plane-wave PAW DFT in VASP 6.6.1, with the potentials In_d, Ga_d_GW, Zn, O and H, at 450 eV, in a periodic amorphous cell of about 72 metal atoms, made self-consistent at the one k-point (¼, ¼, ¼). Each run begins with a rough one in PBEsol, which in a charged cell gives a BRMIX warning, as it starts from neutral atoms. Every run is a single point at a structure that r²SCAN relaxed in our DFT code, in a cell that a learned potential had quenched. A defect's structure is a minimum from a search about one site. It needn't be the lowest there, nor its charge the stable one. The cell has one defect for about 100 O, and a uniform background cancels any charge. Its O are matched to the perfect film's by the least movement, which also names any vacant site, and a distance from the defect is from the nearest of that site and its H. r²SCAN and LAK are meta-GGAs, and HSE06 is a screened hybrid. A shift is a core electron's binding energy, as XPS sees it, less its element's mean in the perfect cell. An initial-state shift has no hole, and is that of the depth of r²SCAN's 1s level, for the metals too. A shift with the hole comes from the cost in total energy of taking an electron from one atom's O 1s, In 3d, Ga 2p or Zn 2p shell and out of the cell, while the valence electrons relax, without spin, and the atoms and the other core electrons are held. That cost less the 1s level's depth is set against its mean over eight O, or two atoms of that metal, drawn at random from the perfect cell, and the difference is added to the initial-state shift. A defect's cell is aligned with the perfect one on the levels of the half of the atoms that lie furthest from the defect. The atoms described are any hydroxyl's O, the nearest metal to any H on metal and, where electrons are trapped, the nearby metal or pair of metals whose spheres gain most s electrons in r²SCAN. Beside an H, those must also match the metals that hold the electrons in our DFT code. If that leaves no O or no metal, the most changed one is added, which is that within 4 Å whose 1s level the defect moves most, up or down. In, Ga and Zn count as bonded to O within 2.65, 2.35 and 2.5 Å, and to H within 2.45, 2.2 and 2.25, and H to O within 1.3.", "film's_making": "The film is modelled by 8 cubic, periodic and stoichiometric cells of 168 atoms, with no surface and no hydrogen of their own. A learned potential cooled each from a melt, at 10 K/ps from 1,900 to 700 K, at no pressure. r²SCAN relaxed the cells to zero pressure, though a cube keeps a shear stress of about 1 GPa, and aged them: it put a vacancy (neutral, and +2) or a proton at each O, or a hydride beside each metal atom, relaxed, undid that and relaxed again, and kept any form that was over 0.04 eV lower with no O–O or metal–metal bond. A wider search can still find lower ones. A sputtered or ALD film isn't made so, and its structure may differ.", "known_errors": "An initial-state shift can have the wrong sign beside a defect: in our first 450 or so defects, r²SCAN's hole added 0.4 to 1.0 eV at a hydroxyl, and took 0.3 to 1.0 eV from a metal with trapped electrons, 0.2 ± 0.1 from a hydride's metal and 0.1 ± 0.2 from an O beside a vacancy. Beside a charged defect that was alone, with no free carriers, the shifts would be roughly 0.2 eV higher for each positive charge and lower for each negative one, which can be 100% of them, and that isn't added. The few drawn atoms leave the zero of the shifts with a hole unsure by about 0.04 eV, or 8% of a shift of 0.5 eV. In five defects' cells, a cutoff of 600 eV or four k-points moved r²SCAN's shifts by at most 0.01 eV, or 2% of their mean size. Between gases, such shifts were within about 5% of those of PySCF with all electrons, though each metal had only two or three gases. No larger cell was tried, and no second code has repeated a film.", "lab_check": "Against hydroxyls' measured O 1s shifts in eight crystalline hydroxides and oxyhydroxides, r²SCAN's were 14% (0.16 eV) off on average, mostly too small, which passes our bar of 25%. LAK's and HSE06's were 12% off. In amorphous InGaZnO₄, ZnGa₂O₄ and ZnAl₂O₄, seven separations of O 1s from a metal's line, less the same in that metal's own oxide, were 92% (0.23 eV) off in r²SCAN, which misses that bar, though the sources themselves scatter by 0.1 to 0.3 eV. The shifts of metal–metal bonds in GaSe and InSe had the right sign and were 33% too small, but are too few for a test. No shift at a vacancy or a hydride was checked.", "series": "XPS shifts: oxygen vacancies in amorphous InGaZnO₄", "cell": {"name": "cell 2, site 83", "atoms_with_no_defect": "In24 Ga24 Zn24 O96", "side_Å": 12.93, "film's_density_g/cm³": 5.84}, "charge": "0", "metals_about_the_vacant_site_in_the_perfect_film": "InGaZn2", "atoms_within_4_Å_of_the_defect_or_described_below,_by_their_numbers_in_this_cell,_xyz_in_Å": "the vacant site: 0.00 0.00 0.00; In 2: 0.79 -1.43 0.49; Ga 42: -0.27 0.90 1.47; Zn 63: -1.47 1.39 -1.25; O 97: -1.08 2.35 0.56; O 110: -0.15 0.96 -2.64; O 103: 2.65 -0.85 -0.46; Zn 50: 1.73 0.78 -2.11; O 129: 1.72 2.23 -0.86; O 157: -2.60 -0.15 -1.37; O 164: -0.05 -2.90 -0.99; O 104: 1.34 1.50 2.33; O 73: -0.45 -2.54 1.94; O 124: 2.25 -1.27 2.22; O 96: -1.19 1.09 3.10; In 19: -2.05 -2.24 -1.87; In 12: 2.77 2.38 0.91; O 154: -2.96 -2.47 0.03; O 78: 2.26 -0.92 -3.05; In 23: 1.05 -2.60 -2.75; In 3: 0.01 3.91 -0.57; Ga 41: 2.00 0.14 3.44; O 109: -0.74 -1.76 -3.49", "atoms": [{"line": "O 1s of atom 110", "is": "the most changed O within 4 Å", "neighbours_(and_how_many_O_each_metal_has)": "Ga at 1.81 Å (4 O), Zn at 1.96 Å (4 O), Zn at 1.96 Å (4 O)", "from_the_defect_Å": 2.81, "in_the_perfect_film": "Ga at 1.83 Å (4 O), Ga at 1.92 Å (4 O), Zn at 2.12 Å (5 O)", "moved_from_there_Å": 0.54, "initial-state_shift_in_r²SCAN_eV": -0.62, "of_which_the_change_from_the_perfect_film_eV": -0.6, "shift_with_the_hole_eV": {"r²SCAN": -0.43, "LAK": -0.42, "HSE06": -0.49}}, {"line": "In 3d of atom 2", "is": "a metal with a share of the trapped electrons", "neighbours": "O at 2.17, 2.21, 2.25 and 2.27 Å; nearest metal Ga at 2.74 Å", "from_the_defect_Å": 1.7, "in_the_perfect_film": "O at 2.16, 2.16, 2.17, 2.21, 2.22 and 2.23 Å; nearest metal Zn at 3.10 Å", "moved_from_there_Å": 0.48, "s_electrons_gained_in_r²SCAN": 0.1, "initial-state_shift_in_r²SCAN_eV": 0.37, "of_which_the_change_from_the_perfect_film_eV": 0.23, "shift_with_the_hole_eV": {"r²SCAN": -0.1, "LAK": -0.09, "HSE06": -0.13}}, {"line": "Ga 2p of atom 42", "is": "a metal with a share of the trapped electrons", "neighbours": "O at 1.88, 1.89 and 1.92 Å; nearest metal In at 2.74 Å", "from_the_defect_Å": 1.74, "in_the_perfect_film": "O at 1.85, 1.85, 1.85 and 1.86 Å; nearest metal Zn at 2.82 Å", "moved_from_there_Å": 0.17, "s_electrons_gained_in_r²SCAN": 0.1, "initial-state_shift_in_r²SCAN_eV": 0.15, "of_which_the_change_from_the_perfect_film_eV": -0.05, "shift_with_the_hole_eV": {"r²SCAN": -0.42, "LAK": -0.44, "HSE06": -0.45}}], "other_atoms_within_4_Å": {"columns": "the atom (and its neighbours), its distance from the defect in Å, its initial-state shift in r²SCAN, and the change in that from the perfect film, in eV", "rows": ["Zn 63 (4 O, was 5 O) 2.38 -0.07 -0.10", "O 97 (InGaZn2) 2.65 0.39 0.04", "O 103 (In2Ga, was In2GaZn) 2.83 -0.47 -0.33", "Zn 50 (4 O) 2.84 -0.23 -0.48", "O 129 (In3Zn) 2.94 -0.42 -0.02", "O 157 (In2Zn) 2.94 -0.34 0.07", "O 164 (In4) 3.07 0.14 -0.28", "O 104 (InGa2Zn) 3.08 0.32 -0.08", "O 73 (In2Ga2, was InGa2) 3.23 0.28 0.03", "O 124 (InGa3, was InGa2) 3.41 -0.12 0.04", "O 96 (Ga2Zn) 3.49 -0.07 -0.27", "In 19 (6 O) 3.56 -0.30 -0.16", "In 12 (6 O) 3.77 -0.25 0.00", "O 154 (InGa2) 3.85 0.02 -0.06", "O 78 (In2Zn2) 3.90 0.00 -0.21", "In 23 (5 O) 3.93 -0.04 -0.20", "In 3 (6 O) 3.95 -0.13 0.06", "Ga 41 (4 O) 3.98 0.01 -0.05", "O 109 (In2Ga) 3.98 -0.23 -0.23"]}, "initial-state_shifts_in_r²SCAN_of_the_cell's_95_O": {"mean_change_from_the_perfect_film_of_the_13_within_4_Å_eV": -0.15, "greatest_eV": {"here": 0.62, "at_the_same_sites_in_the_perfect_film": 0.64}, "number_over_+0.8_eV": {"here": 0, "at_the_same_sites_in_the_perfect_film": 0}}, "mean_seconds_for_one_hole_on_16_vCPUs,_with_the_last_two_starting_from_r²SCAN's_orbitals": {"the start in PBEsol": 260, "r²SCAN": 397, "LAK": 463, "HSE06": 2576}, "run_times": ["r²SCAN ground state, with core levels and field gradients, in VASP, 2 runs (167 to 168 atoms): 1,170 to 1,333 s each on 16 vCPUs (AMD EPYC).", "single points with a core hole in r²SCAN, then LAK, then HSE06, in VASP, 3 runs (167 atoms): 2,888 to 4,123 s each on 16 vCPUs (AMD EPYC, Intel Xeon).", "LAK ground state, with core levels and field gradients, in VASP (167 atoms): 1,500 s on 16 vCPUs (AMD EPYC).", "HSE06 ground state, with core levels and field gradients, in VASP (167 atoms): 2,976 s on 16 vCPUs (Intel Xeon)."]}